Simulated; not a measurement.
{"formula": "C3H10N10O2", "space_group": "P-1", "property": "orbital make-up of the electronic states", "method": {"name": "r²SCAN+rVV10, with Löwdin's projections of the states", "program": "our DFT code", "known_error": "In our tests on 61 crystals, our DFT code and VASP agreed within 0.05 eV on a centre and 1 point on a share nine times in ten, but another choice of orbitals often changes a share by 10 to 60% of itself, and typically moves a centre by 0.1 eV, or by 0.3 for an early metal's d and 0.7 for a metal's p."}, "notes": ["Our DFT code projects the states on free atoms' orbitals, made orthogonal by Löwdin's method, and our own script averages over energy, so counts and shares are approximate.", "A shell's centre is the mean energy of the middle 80% of its filled states, over all its element's atoms, and its marks are the means around their 10% and 90% points. Its count includes its share of the bonds, so a formally empty shell has one too.", "Energies are from the valence-band top, and states are counted down to −12 eV. A shell may have gaps between its marks, so its centre is a mean and needn't be a level. Weight in a distant band can pull a mark far out, and the centre too.", "The shares of the highest filled and the lowest empty state are means over any states that are degenerate with them. Those within 0.3 eV can differ, since a flatter band nearby can outweigh that state.", "The rest of the states lies in shells that aren't named, such as most elements' outer s, or in no orbital, as between the atoms.", "The remaining notes are on the crystal's structure and ground state.", "In a crystal of molecules, the gap in r²SCAN+rVV10 was typically 35 to 45% narrower than by G₀W₀ in our tests."], "caution": "Some of these results are doubtful; see the notes after them.", "values": {"filled_shells": {"C 2p": {"electrons_per_atom": 2.3, "centre_eV": -5.76, "lower_mark_eV": -9.6, "upper_mark_eV": -2.7}, "H 1s": {"electrons_per_atom": 0.5, "centre_eV": -6.8, "lower_mark_eV": -10.2, "upper_mark_eV": -3.4}, "O 2p": {"electrons_per_atom": 4.5, "centre_eV": -3.1, "lower_mark_eV": -8.2, "upper_mark_eV": -0.5}, "N 2p": {"electrons_per_atom": 3.3, "centre_eV": -4.76, "lower_mark_eV": -9.4, "upper_mark_eV": -0.8}}, "shares_within_0.3_eV_of_the_valence_band_top_percent": {"N 2p": 68, "O 2p": 22, "C 2p": 7, "H 1s": 2, "the rest": 2}, "shares_within_0.3_eV_of_the_conduction_band_bottom_percent": {"N 2p": 59, "O 2p": 31, "C 2p": 5, "H 1s": 2, "the rest": 4}, "shares_of_the_highest_filled_state_percent": {"N 2p": 70, "O 2p": 20, "C 2p": 7, "H 1s": 2, "the rest": 2}, "shares_of_the_lowest_empty_state_percent": {"N 2p": 59, "O 2p": 29, "C 2p": 5, "H 1s": 3, "the rest": 4}}, "structure": {"cell": {"a": 3.606, "b": 8.427, "c": 14.058, "alpha": 91.41, "beta": 93.23, "gamma": 96.71}, "sites": [["C", "2i", 0.037, 0.2544, 0.1816], ["C", "2i", 0.3858, 0.3601, 0.6448], ["C", "2i", 0.4077, 0.78, 0.0449], ["H", "2i", 0.1511, 0.2162, 0.4478], ["H", "2i", 0.2305, 0.8035, 0.4932], ["H", "2i", 0.1834, 0.5306, 0.5633], ["H", "2i", 0.1996, 0.8184, 0.0908], ["H", "2i", 0.2659, 0.5779, 0.238], ["H", "2i", 0.2753, 0.1234, 0.609], ["H", "2i", 0.3469, 0.7817, 0.2665], ["H", "2i", 0.3736, 0.1206, 0.9608], ["H", "2i", 0.4725, 0.6021, 0.6634], ["H", "2i", 0.5209, 0.6749, 0.0723], ["O", "2i", 0.1162, 0.9604, 0.2383], ["O", "2i", 0.4357, 0.0615, 0.3672], ["N", "2i", 0.0241, 0.5913, 0.8321], ["N", "2i", 0.0254, 0.2606, 0.5044], ["N", "2i", 0.0954, 0.8402, 0.8936], ["N", "2i", 0.1961, 0.5878, 0.9162], ["N", "2i", 0.2253, 0.2263, 0.2657], ["N", "2i", 0.2345, 0.7355, 0.9511], ["N", "2i", 0.2367, 0.2356, 0.5881], ["N", "2i", 0.2563, 0.0791, 0.2881], ["N", "2i", 0.3436, 0.5083, 0.6217], ["N", "2i", 0.4258, 0.6703, 0.275]], "relaxed_in": "r²SCAN+rVV10", "starting_structure": "a measured one from the Crystallography Open Database"}, "ground_state": {"method": "r²SCAN+rVV10", "program": "our DFT code", "energy_above_hull_meV_per_atom": 324, "magnetic_order": "none"}, "notes_on_the_results": {"notes": ["What a shell has below the lowest energy that is counted, as in the 2s bands of N, O and F, is left out, so its count can be short. That limit may run through a band here, so the marks and centres of H 1s may depend on it.", "The remaining notes are on the crystal's structure and ground state.", "Its volume ends 6% smaller than in the measured structure from which it began. The calculation leaves out thermal and zero-point expansion."]}, "run_times": {"this_property": ["Our DFT code, r²SCAN+rVV10 single point with density of states (50 atoms, 63 k-points, 448-point k-mesh for the density of states): 1.7 min on 16 vCPUs (Intel Xeon)."]}}